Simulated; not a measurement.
{"formula": "C33H34BLiN2O6", "space_group": "P1", "property": "band gap under pressure", "method": {"name": "r²SCAN+rVV10, from cells of slightly less and more volume with the shape and atoms relaxed, at 0 K", "program": "dft", "known_error": "In our tests of r²SCAN on nine mostly stiff crystals without moments, the gap's dE/d ln V was on average 1.0 eV from the measured one and its dE/dP 7 meV per GPa, though a soft crystal's error per GPa can be many times that."}, "notes": ["The remaining notes are on the crystal's structure and ground state.", "The gap in r²SCAN+rVV10 is typically 20 to 30% too narrow, by our tests."], "caution": "Some of these results are doubtful; see the notes after them.", "values": {"gap_slope_with_pressure_meV_per_GPa": null, "gap_slope_with_log_volume_eV": null, "least_direct_gap_slope_with_log_volume_eV": null, "hydrostatic_bulk_modulus_GPa": null}, "structure": {"cell": {"a": 6.158, "b": 11.182, "c": 11.245, "alpha": 112.15, "beta": 98.56, "gamma": 94.01}, "sites": [["Li", "1a", 0.0008, 0.0046, -0.0051], ["B", "1a", 0.3647, 0.9485, 0.1723], ["C", "1a", 0.0266, 0.0107, 0.5839], ["C", "1a", 0.0194, 0.4308, 0.1713], ["C", "1a", 0.0167, 0.462, 0.7269], ["C", "1a", 0.0407, 0.7928, 0.0859], ["C", "1a", 0.0342, 0.679, 0.9592], ["C", "1a", 0.1112, 0.8578, 0.337], ["C", "1a", 0.1834, 0.7801, 0.2074], ["C", "1a", 0.1962, 0.6421, 0.1983], ["C", "1a", 0.2304, 0.9651, 0.5718], ["C", "1a", 0.2255, 0.3917, 0.1953], ["C", "1a", 0.2106, 0.5498, 0.785], ["C", "1a", 0.2198, 0.6581, 0.9002], ["C", "1a", 0.2715, 0.8898, 0.4499], ["C", "1a", 0.2995, 0.1624, 0.3871], ["C", "1a", 0.3683, 0.3041, 0.8733], ["C", "1a", 0.3858, 0.1046, 0.9117], ["C", "1a", 0.4019, 0.6019, 0.2205], ["C", "1a", 0.4163, 0.4779, 0.2199], ["C", "1a", 0.391, 0.2886, 0.4729], ["C", "1a", 0.4064, 0.0941, 0.2863], ["C", "1a", 0.5918, 0.7043, 0.5969], ["C", "1a", 0.5993, 0.1579, 0.2739], ["C", "1a", 0.5886, 0.348, 0.4606], ["C", "1a", 0.6757, 0.0749, 0.1555], ["C", "1a", 0.6934, 0.1869, 0.839], ["C", "1a", 0.696, 0.2828, 0.3596], ["C", "1a", 0.8644, 0.9773, 0.4725], ["C", "1a", 0.8306, 0.4837, 0.7844], ["C", "1a", 0.8397, 0.5917, 0.8996], ["C", "1a", 0.9054, 0.9, 0.3495], ["C", "1a", 0.9301, 0.8189, 0.7448], ["C", "1a", 0.9581, 0.6615, 0.53], ["C", "1a", 1.0048, 0.5555, 0.1743], ["O", "1a", 0.1462, 0.91, 0.086], ["O", "1a", 0.2008, 0.1041, 0.9418], ["O", "1a", 0.3956, 0.8395, 0.211], ["O", "1a", 0.5513, 0.9601, 0.0984], ["O", "1a", 0.8274, 0.8822, 0.8288], ["O", "1a", 0.8293, 0.108, 0.1112], ["N", "1a", 0.4814, 0.1971, 0.8805], ["N", "1a", 0.8324, 0.7286, 0.6285], ["H", "1a", 0.0083, 0.3775, 0.6368], ["H", "1a", 0.1123, 0.8329, 0.7601], ["H", "1a", 0.1341, 0.6943, 0.5695], ["H", "1a", 0.1457, 0.1194, 0.3994], ["H", "1a", 0.2354, 0.2948, 0.1937], ["H", "1a", 0.2179, 0.3046, 0.9132], ["H", "1a", 0.3584, 0.9893, 0.6579], ["H", "1a", 0.3267, 0.2932, 0.7713], ["H", "1a", 0.307, 0.3423, 0.5508], ["H", "1a", 0.3567, 0.5337, 0.7407], ["H", "1a", 0.3699, 0.7278, 0.9443], ["H", "1a", 0.4311, 0.8563, 0.44], ["H", "1a", 0.4882, 0.0271, 0.9084], ["H", "1a", 0.4756, 0.3966, 0.9297], ["H", "1a", 0.5274, 0.6479, 0.6482], ["H", "1a", 0.5499, 0.6696, 0.2396], ["H", "1a", 0.5381, 0.6508, 0.4918], ["H", "1a", 0.5777, 0.4488, 0.2391], ["H", "1a", 0.5255, 0.7968, 0.6279], ["H", "1a", 0.6564, 0.4455, 0.5301], ["H", "1a", 0.6738, 0.181, 0.7383], ["H", "1a", 0.7055, 0.0131, 0.4791], ["H", "1a", 0.8128, 0.2724, 0.9021], ["H", "1a", 0.6785, 0.4162, 0.7389], ["H", "1a", 0.6939, 0.6092, 0.9443], ["H", "1a", 0.7565, 0.0999, 0.8437], ["H", "1a", 0.774, 0.8759, 0.2655], ["H", "1a", 0.8489, 0.3266, 0.3466], ["H", "1a", 0.843, 0.5853, 0.1572], ["H", "1a", 0.8706, 0.3625, 0.1497], ["H", "1a", 0.9275, 0.5562, 0.5016], ["H", "1a", 0.8699, 0.805, 0.0988], ["H", "1a", 0.9143, 0.6837, 0.4435], ["H", "1a", 0.996, 0.0707, 0.6795]], "relaxed_in": "r²SCAN+rVV10", "starting_structure": "a measured one from the Crystallography Open Database"}, "ground_state": {"method": "r²SCAN+rVV10", "program": "dft", "energy_above_hull_meV_per_atom": 174, "band_gap_eV": 3.74, "magnetic_order": "none"}, "notes_on_the_results": {"notes": ["Under pressure the cell's shape doesn't follow smoothly, so the numbers that follow may be far off, and don't count as results. With 2% less and more volume (steps of 0.02 in ln V), and the shape and atoms relaxed, the pressure changes by +0.27 and −0.21 GPa, which is a bulk modulus of 11.9 GPa. Each 1% of volume changes a by 0.41%, b by 0.34% and c by 0.24%, and the angles too. The r²SCAN+rVV10 gap changes by −23 meV when squeezed and by +22 meV when stretched, so dE/d ln V is 1.14 eV and dE/dP is −95.8 meV per GPa. The least direct gap changes by −23 meV when squeezed and by +21 meV when stretched, so its dE/d ln V is 1.10 eV and its dE/dP is −92.4 meV per GPa.", "Its elastic constants didn't settle whether the structure is mechanically stable, and these results are for it with its symmetry kept."]}, "run_times": {"this_property": ["r²SCAN+rVV10 relaxation in a fixed cell, 11 runs (77 atoms, 60 k-points): from 67 s (1 step) to 4.9 min (17 steps) on 16 vCPUs (AMD EPYC), summing to 40 min.", "r²SCAN+rVV10 single point with band energies, 3 runs (77 atoms, 16 k-points): from 39 s (bands at 51 k-points) to 73 s (bands at 81 k-points) on 16 vCPUs (AMD EPYC), summing to 2.7 min.", "Together these used 12 vCPU-hours."]}}